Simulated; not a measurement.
{"step": "SiCl2* → SiCl* + Cl*", "covered_by": "Si*, 15 in the cell, or 13.0 a nm²", "face": "NiSi(111)", "about": "Part of a network of reactions for the thermal atomic layer deposition of NiSi on itself. The slab was cut from the crystal at rev-vdW-DF2's lattice (a = 5.156, b = 3.364, c = 5.600 Å), and is 8.2 Å thick, with its lowest 57% of atoms held and Ni and Si outermost. In rev-vdW-DF2 it had the lowest surface energy, by only 1 to 3%, of 39 endings of 9 low-index faces that aren't polar, each in its smallest cell, at chemical potentials midway between those of the film's equilibria with its two neighbouring solids. In rev-vdW-DF2's tests of this slab with Cl, CO and an adatom, a finer k-mesh than the energies' moved an energy of adsorption by up to 0.01 eV (0.8%), a wider cell (where the site was the same) by 0.009 eV (0.7%), and more held layers by 0.03 eV (2.3%), where the percentages are of those energies' mean size.", "method": "Plane-wave PAW DFT in our DFT code. rev-vdW-DF2 made the structures and vibrations, from starts that learned potentials proposed, and r²SCAN+rVV10, optB88-vdW and RPBE are single points on those structures. optB88-vdW is close kin to rev-vdW-DF2, so their agreement shows little. RPBE has no dispersion, so it binds large fragments too weakly, to the slab and to each other. A star marks what is adsorbed. Energies are electronic, with no zero-point energy unless they say so. PET-MAD ran with D3 dispersion. The slab is Ni42Si48, with its lowest 51 atoms held, in a cell of 1.16 nm² by 27.5 Å, with a dipole correction. Its k-mesh is 2×2 shifted for structures and 3×3 shifted for energies, which are extrapolated from a Gaussian smearing of 0.2 eV. Each energy had a search for lower electronic states. rev-vdW-DF2's also tested for a magnet, and the other methods have spin only where it found one. In a bond or a structure the slab's atoms are marked (s) and the layer's (l), and z is from the slab's highest atom under the layer alone. Atoms count as bonded within 1.22 times the sum of their covalent radii plus 0.1 Å, and hollows of different stacking aren't told apart. Wavenumbers are with the slab held still, so by the reduced mass the stretch of a bond to one of its atoms is too low, by up to about half where that atom is much the lighter. The layer is held still too, so the stretch of a heavy atom's bond to one of its light atoms can be several times too low. The layer serves as the surface. Its atoms stay near their places in the lowest arrangement found in which all touch the slab, and none of the slab's moves by over about 1.8 Å. Each energy is taken against that layer alone. Whatever the equation names is added to the whole layer. Whether such a layer would form, or last at a process's temperature, isn't tested here. Each reactant and product is at its lowest found, in a cell of its own with the whole layer.", "the_layer_alone_in_rev-vdW-DF2": {"copies_by_their_bonds": {"Si to 2 Si": 6, "Si to 2 Ni and 1 Si": 3, "Si to 1 Ni and 2 Si": 3, "Si to 1 Ni and 1 Si": 3}, "contacts_of_bonding_length_between_copies": {"Si–Si": 21}}, "search": "The learned potential PET-MAD began 18 scans and 40 guesses with the bonds half made, and refined the lowest. DFT tried 2 of its lowest paths, and a lower one may exist. Moves between sites are taken to be faster than the step.", "known_errors": ["Against 15 barriers of small molecules on Ru, Rh, Ir and NiAl, derived from measurements (three are those of functionals that match molecular beams, one of them RPBE), the mean absolute error was 0.41 eV (46% of the mean size) in rev-vdW-DF2, 0.50 (55%) in r²SCAN+rVV10, 0.35 (39%) in optB88-vdW and 0.16 (18%) in RPBE. On average rev-vdW-DF2 put the 7 from the gas 0.56 eV (77%) too low, the 5 splittings on the surface 0.29 eV (31%) too low and the 3 recombinations 0.28 eV (22%) too high. In rev-vdW-DF2, 29 differences between them of over 0.2 eV (0.87 on average) were 58% off, and 86% had the right sign. So rev-vdW-DF2 missed our pass mark (0.2 eV and 25%, with differences under 50% off and 85% right in sign). RPBE met it. Trends between faces are barely tested. No measured case had a halogen, a precursor or a large ligand, or was on Mo or a silicide.", "That check is of clean faces. Among spectators only two values were checked, water's binding among O on Ru and CO's barrier to burning among O on Rh (with 0.44 of a layer, against the measured 0.5), and the mean absolute error was 0.18 eV (20% of the mean size) in rev-vdW-DF2, 0.33 (37%) in r²SCAN+rVV10, 0.18 (21%) in optB88-vdW and 0.27 (30%) in RPBE. These are too few for a pass.", "A lower arrangement may exist. A fragment that is no step's reactant has seldom had such a start.", "Of 161 random states and tops on covered faces, a search twice as long from another seed found one lower by over 0.1 eV for 29 (18%), by 1.12 eV at most, and only a higher one for 25. It found one for 1 of the 2 that had none.", "In 14 random cases with no spin in the narrower cells, VASP's r²SCAN+rVV10 gave the saddles' heights over their two ends within 0.008 eV of this program's on average (1.0% of their mean size), and 0.04 eV at worst."], "outcome": "The top is a saddle that was converged on DFT's forces, with a negative curvature along its mode. DFT relaxations from its two sides gave the structures before and after it. Those could stop at 0.05 eV/Å, so either may be a shelf and no true minimum.", "top_above_the_reactants_eV": {"covered": {"rev-vdW-DF2": 0.59, "r²SCAN+rVV10": 0.68, "optB88-vdW": 0.63, "RPBE": 0.61, "range": "0.09 eV, 14% of their mean size (0.09 eV without RPBE)"}, "clean": {"rev-vdW-DF2": 0.35, "r²SCAN+rVV10": 0.34, "optB88-vdW": 0.46, "RPBE": 0.54}}, "top_above_the_free_molecule_eV": {"covered": {"rev-vdW-DF2": -1.5, "r²SCAN+rVV10": -1.63, "optB88-vdW": -1.53, "RPBE": -0.81, "range": "0.82 eV, 60% of their mean size (0.13 eV without RPBE)", "signs": "agree"}, "clean": {"rev-vdW-DF2": -2.05, "r²SCAN+rVV10": -2.46, "optB88-vdW": -1.94, "RPBE": -1.25}}, "top_above_the_products_eV": {"covered": {"rev-vdW-DF2": 0.8, "r²SCAN+rVV10": 0.95, "optB88-vdW": 0.83, "RPBE": 0.76, "range": "0.19 eV, 23% of their mean size (0.15 eV without RPBE)"}, "clean": {"rev-vdW-DF2": 1.19, "r²SCAN+rVV10": 1.4, "optB88-vdW": 1.2, "RPBE": 1.32}}, "reaction_energy_eV": {"covered": {"rev-vdW-DF2": -0.21, "r²SCAN+rVV10": -0.27, "optB88-vdW": -0.2, "RPBE": -0.16, "range": "0.11 eV, 52% of their mean size (0.07 eV without RPBE)", "signs": "agree"}, "clean": {"rev-vdW-DF2": -0.84, "r²SCAN+rVV10": -1.06, "optB88-vdW": -0.74, "RPBE": -0.78}}, "rise_of_the_top_from_the_clean_face_eV": {"rev-vdW-DF2": 0.54, "r²SCAN+rVV10": 0.83, "optB88-vdW": 0.41, "RPBE": 0.44, "range": "0.42 eV, 76% of their mean size (0.42 eV without RPBE)", "signs": "agree"}, "rates": {"about": "By transition-state theory, at kT/h over the highest in free energy of the top and the two sides, with no tunnelling, diffusion or count of equivalent paths. Where two fragments meet, a constant is per site, and is to be multiplied by both coverages. The adsorbate's atoms vibrate harmonically on a rigid slab, with imaginary modes and those under 50 cm⁻¹ raised to that, which understates the entropy of what is loosely bound. They leave out the layer's own vibrations and the entropy of its arrangements.", "°C": [200, 300, 400], "forward": {"rev-vdW-DF2_zero_point_change_to_the_top_eV": -0.03, "rev-vdW-DF2_prefactor_over_the_top_at_300_°C_per_s": "6.0e+12", "log10_rate_constant_per_s": {"rev-vdW-DF2": [6.7, 7.8, 8.5], "r²SCAN+rVV10": [5.7, 7.0, 7.9], "optB88-vdW": [6.3, 7.5, 8.3], "RPBE": [6.6, 7.7, 8.5], "range": [1.0, 0.8, 0.6], "range_without_RPBE": [1.0, 0.8, 0.6]}}, "backward": {"rev-vdW-DF2_zero_point_change_to_the_top_eV": -0.03, "rev-vdW-DF2_prefactor_over_the_top_at_300_°C_per_s": "8.1e+12", "log10_rate_constant_per_s": {"rev-vdW-DF2": [4.6, 6.1, 7.1], "r²SCAN+rVV10": [3.0, 4.8, 6.0], "optB88-vdW": [4.3, 5.8, 6.9], "RPBE": [5.0, 6.4, 7.4], "range": [2.0, 1.6, 1.4], "range_without_RPBE": [1.6, 1.3, 1.1]}}, "from_the_gas": {"about": "Of an ideal gas that is trapped at every collision, and then either leaves or takes this step, on 15 sites a nm².", "collisions_per_site_and_s_at_10_Pa": [8100.0, 7400.0, 6800.0], "log10_chance_per_collision": {"rev-vdW-DF2": [0.0, 0.0, 0.0], "r²SCAN+rVV10": [0.0, 0.0, 0.0], "optB88-vdW": [0.0, 0.0, 0.0], "RPBE": [0.0, 0.0, 0.0], "range": [0.0, 0.0, 0.0], "range_without_RPBE": [0.0, 0.0, 0.0]}}}, "in_rev-vdW-DF2": {"apart": {"SiCl2*": "Si to 2 Si", "Cl*": "Cl to 1 Si", "SiCl*": "Si to 3 Si"}, "along_the_path": {"before": {"eV_against_the_top_on_the_structures_mesh": -0.6, "parting_Cl1–Si2_Å": 2.09, "bonded": "Si to 2 Si"}, "top": {"eV_against_the_top_on_the_structures_mesh": 0.0, "parting_Cl1–Si2_Å": 2.7, "bonded": "Cl to 1 Si; Si to 2 Si"}, "after": {"eV_against_the_top_on_the_structures_mesh": -0.77, "parting_Cl1–Si2_Å": 4.31, "bonded": "Cl to 1 Si; Si to 3 Si"}}, "at_the_top": {"bonds_to_the_slab_Å": {"Cl1–Si(l)": [2.31], "Si2–Si(l)": [2.38, 2.4]}, "own_bonds_Å": {"Cl1–Si2": 2.7, "Si2–Cl3": 2.08}, "bader_charge_e": -0.61, "bader_charges_e": {"Cl1": -0.66, "Si2": 0.77, "Cl3": -0.72}, "work_function_eV": {"the_layer_alone": 4.43, "with_it": 4.69}, "wavenumbers_cm-1": "83i 53 62 88 104 154 230 317 513", "structure_Å": "Cl1 0.00 0.00 4.26; Si2 0.94 -2.36 3.36; Cl3 1.20 -3.33 5.18; Si(l) 0.02 1.01 2.19; Si(l) 2.78 -2.25 1.81; Si(l) -0.92 -2.93 1.98"}}, "run_times": ["a search for a fragment's layers with the learned potential PET-MAD (111 atoms): 1,681 s on 16 vCPUs (AMD EPYC).", "anneals by molecular dynamics, and relaxations with a learned potential, and not DFT (105 atoms): 44 s on one shared H100.", "relaxations with a learned potential, and not DFT (105 atoms): 4 s on one shared H100.", "rev-vdW-DF2 relaxation of a slab in our DFT code, 4 runs (105 atoms): 53 to 312 s each on 16 vCPUs (AMD EPYC, Intel Xeon).", "rev-vdW-DF2 single point on a slab in our DFT code, with a search for lower electronic states, 4 runs (105 to 108 atoms): 46 to 740 s each on 16 vCPUs (AMD EPYC, Intel Xeon).", "a search for a fragment's poses with the learned potential PET-MAD (108 atoms): 474 s on 16 vCPUs (Intel Xeon).", "a search for a step's saddles with the learned potential PET-MAD (108 atoms): 774 s on 16 vCPUs (Intel Xeon).", "rev-vdW-DF2 search for a saddle and its ends in our DFT code, with the learned potential PET-MAD choosing the steps (108 atoms): 665 s on 16 vCPUs (AMD EPYC).", "r²SCAN+rVV10 single point on a slab in our DFT code, with a search for lower electronic states, 2 runs (105 to 108 atoms): 306 to 355 s each on 16 vCPUs (Intel Xeon).", "optB88-vdW single point on a slab in our DFT code, with a search for lower electronic states, 2 runs (105 to 108 atoms): 78 to 111 s each on 16 vCPUs (Intel Xeon).", "RPBE single point on a slab in our DFT code, with a search for lower electronic states, 2 runs (105 to 108 atoms): 66 to 271 s each on 16 vCPUs (Intel Xeon).", "rev-vdW-DF2 force constants of an adsorbate by finite differences in our DFT code (108 atoms): 466 s on 16 vCPUs (Intel Xeon)."]}